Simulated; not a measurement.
{"formula": "Tl3I2Cl", "space_group": "C2/c", "property": "refractive index and optical absorption", "method": {"name": "r²SCAN with spin–orbit coupling, by independent particles, with the shift that would give HSE06's gap without the coupling, and without excitons, local fields or phonons", "program": "dft", "known_error": "In our tests it missed 15 measured gaps of compounds of Tl, Pb or Bi by 0.4 eV on average, mostly too low, and eight refractive indices were 4% too high."}, "notes": ["Each transition is smeared by 0.1 eV, which limits how well an onset is placed.", "In our tests on five halides of Tl or Pb, HSE06's gap with the coupling was 0.4 to 1.0 eV narrower than the measured one.", "The remaining notes are on the crystal's structure and ground state.", "Without spin–orbit coupling, the gap in r²SCAN+rVV10 of a halide of Tl or Pb is typically about 10% too narrow.", "With spin–orbit coupling a gap in r²SCAN+rVV10 is usually too narrow, so it needn't be nearer the real one than the gap without."], "values": {"refractive_index_at_long_wavelengths": 2.39, "electronic_permittivity": 5.71, "refractive_index_at_589_nm": 2.64, "refractive_index_at_589_nm_by_polarisation": {"along b": 2.63, "along c": 2.64, "perpendicular to the bc plane": 2.65}, "birefringence_at_long_wavelengths": 0.011, "birefringence_at_589_nm": 0.019, "abbe_number": null, "onset_of_direct_absorption_at_1_per_μm_eV": 2.43, "onset_above_band_gap_eV": 0.04, "onset_of_direct_absorption_at_10_per_μm_eV": 3.01, "direct_absorption_at_589_nm_per_μm": 0, "efficiency_of_an_ideal_solar_cell_0.5_μm_thick_by_direct_absorption_percent": 13.4}, "structure": {"cell": {"a": 14.829, "b": 6.805, "c": 9.627, "beta": 108.85}, "sites": [["Tl", "4e", 0, -0.0233, 0.25], ["Tl", "8f", 0.1441, 0.495, 0.5725], ["I", "8f", 0.1779, 0.0058, 0.0887], ["Cl", "4e", 0, 0.4269, 0.25]], "relaxed_in": "r²SCAN+rVV10", "starting_structure": "a calculated one from the Alexandria database"}, "ground_state": {"method": "r²SCAN+rVV10", "program": "dft", "energy_above_hull_meV_per_atom": 40, "magnetic_order": "none"}, "notes_on_the_results": {"notes": ["Every transition is moved up by 0.31 eV, which without the coupling would make the least direct gap 2.71 eV, as in HSE06. The coupling narrows r²SCAN's least direct gap by 0.31 eV, to 2.09 eV, which the shift makes 2.40 eV. It narrows r²SCAN's band gap by 0.31 eV, and the same change turns the 2.71 eV in HSE06 into 2.39 eV.", "The polarisations' onsets lie close together: their spread, from where one reaches 1 per μm to where all do, is 0.03 eV.", "Up to 9 eV, the mean ε₂, smoothed by 0.1 eV, has peaks of 8.8 at 4.9 eV and 3.7 at 8.5 eV.", "The mean index rises by 0.3120 from 656 to 486 nm, for an Abbe number of 5.3, which doesn't count, since the crystal absorbs at or near those wavelengths.", "Sunlight (AM1.5G) offers 7.6 mA/cm² above the band gap of 2.39 eV, of which a film 500 nm thick on a mirror, with no reflection at its front, absorbs 7.0. With only the radiative loss of a perfect absorber with that gap, a film's efficiency would be 13.4%.", "Without the coupling, by the same functional and shift, absorption would reach 1 per μm at 2.82 eV, which is 0.11 eV above its band gap of 2.71 eV; the spread between polarisations would be 0.09 eV; the index at 589 nm would be 2.49; a film's efficiency would be 7.0%."]}, "run_times": {"this_property": ["r²SCAN single point, 2 runs (12 atoms): 28 s (30 k-points) and 50 s (96 k-points) on 4 vCPUs (Intel Xeon).", "r²SCAN single point with band energies (12 atoms, 30 k-points, bands at 59 k-points): 17 s on 16 vCPUs (Intel Xeon).", "r²SCAN single point with band energies (12 atoms, 30 k-points, bands at 24 k-points): 41 s on 4 vCPUs (Intel Xeon).", "HSE06 single point with band energies (12 atoms, 30 k-points, bands at 3 k-points): 32 s on 32 vCPUs (Intel Xeon).", "r²SCAN+SOC single point with band energies (12 atoms, 30 k-points, with a search for the band edges over many further k-points): 28 s on 16 vCPUs (Intel Xeon).", "r²SCAN+SOC single point with independent-particle optics (12 atoms, 75 k-points, 600-point k-mesh for the optics, 316 bands): 20 min on 16 vCPUs (Intel Xeon).", "r²SCAN single point with independent-particle optics (12 atoms, 75 k-points, 600-point k-mesh for the optics, 158 bands): 82 s on 16 vCPUs (Intel Xeon).", "r²SCAN single point with independent-particle optics (12 atoms, 36 k-points, 158 bands, k·p interpolation between the k-points): 2.6 min on 4 vCPUs (Intel Xeon).", "Together these used 6.4 vCPU-hours."]}}